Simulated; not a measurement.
{"formula": "V4AlC2", "space_group": "Cmcm", "property": "Bader charges", "method": {"name": "r²SCAN, with Bader's analysis of the density", "program": "our DFT code", "known_error": "In our tests on over 100 crystals, our DFT code's and VASP's mean charges of an element differed by 0.01 e in the median, and by about 0.3 e at most, in perchlorates, where our DFT code's match a calculation with all the electrons."}, "notes": ["Sites are numbered by element in the order of the structure's list, and are given only where an element's atoms differ by 0.05 e or more.", "A Bader charge is not an oxidation state: in a salt it's usually smaller, and in an alloy it also counts how the atoms share the space.", "Our own script averages the atoms' charges, and gives any maximum of the density on a bond between two like atoms of a non-metal or metalloid to those atoms.", "Electrons between the atoms, as in an electride, count as an atom's unless the density has a maximum there."], "values": {"mean_charges_e": {"V": 0.96, "Al": -0.23, "C": -1.8}, "charges_of_unlike_sites_e": {"V1": 1.3, "V2": 0.61, "V3": 0.96}, "mean_basin_volumes_Å3": {"V": 10.4, "Al": 15.0, "C": 11.2}}, "structure": {"cell": {"a": 3.034, "b": 9.915, "c": 10.487}, "sites": [["V", "4a", 0, 0, 0], ["V", "4c", 0, 0.4067, 0.25], ["V", "8f", 0, 0.2563, 0.6041], ["Al", "4c", 0, 0.1085, 0.25], ["C", "8f", 0, 0.3656, 0.0593]], "relaxed_in": "r²SCAN", "starting_structure": "a calculated one from the Alexandria database"}, "ground_state": {"method": "r²SCAN", "program": "our DFT code", "energy_above_hull_meV_per_atom": 101, "magnetic_order": "none"}, "run_times": {"this_property": ["Our DFT code, r²SCAN single point with Bader charges (14 atoms, 576 k-points): 20 s on 16 vCPUs (AMD EPYC)."]}}